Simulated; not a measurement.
{"formula": "C6H18N4O7S2", "space_group": "P-1", "property": "relaxed structure and formation energy", "method": {"name": "r²SCAN+rVV10", "program": "dft", "known_error": "On molecular and organic crystals with hydrogen in our tests, none with a Hubbard U, it put 14 formation energies 0.1 eV per atom below their measured enthalpies, and made volumes 5% too small, on average. Its competing phases and elements may have used any of our builds. Put on one zero, their energies agreed within 0.13 meV per atom in nine of ten, but about one magnetic run in fifty ended in another state."}, "notes": ["The hull is built from a list of measured and predicted phases of these elements, in the same method. Most of those were relaxed by a learned potential and then loosely by DFT, which in a few left the potential's cell as it was.", "The formation energy leaves out zero-point energy, which matters with so much hydrogen.", "The cohesive energy is relative to free atoms, and not to free molecules.", "An organic compound can lie far above the hull and still keep, since its bonds change only over high barriers.", "The groups are judged by their atoms' distances, and leave out bonds to metals.", "A label such as C1 counts that element's sites, in the structure's order.", "The formation energy is relative to graphite, H₂ molecules, O₂ molecules, N₂ molecules and orthorhombic S₈.", "Our list of phases has no other structure of this formula, so none was compared.", "In a crystal of molecules, the gap in r²SCAN+rVV10 was typically 35 to 45% narrower than by G₀W₀ in our tests."], "values": {"formation_energy_eV_per_atom": -0.349, "energy_above_hull_meV_per_atom": 354, "cohesive_energy_eV_per_atom": 3.96, "band_gap_eV": 3.96, "gap_is_direct": false, "least_direct_gap_eV": 3.98, "density_g_per_cm3": 1.7, "volume_Å3_per_atom": 8.5, "magnetic_order": "none", "covalent_groups_of_non_metals_per_formula_unit": {"C6H18N3O4S2": 1, "NO3": 1}, "dimensions_of_bonding": 0, "is_polar": false, "nearest_neighbours_Å": {"C–H": 1.08, "O–N": 1.25, "O–S": 1.43, "C–N": 1.49, "N–S": 1.57}, "neighbours": {"C1, C2, C3, C4, C5 and C6": "3 H at 1.08 to 1.09 Å and 1 N at 1.49 to 1.50 Å", "H1, H2, H3, H4, H5, H6, H7, H8, H9, H10, H11, H12, H13, H14, H15, H16, H17 and H18": "1 C at 1.08 to 1.09 Å", "O1, O3, O4 and O6": "1 S at 1.43 Å", "O2, O5 and O7": "1 N at 1.25 to 1.26 Å", "N1 and N4": "3 C at 1.49 to 1.50 Å and 1 S at 1.85 to 1.86 Å", "N2": "2 S at 1.57 and 1.58 Å (127° apart)", "N3": "3 O (1 at 1.25 and 2 at 1.26 Å)", "S1 and S2": "2 O at 1.43 Å and 2 N (1 at 1.57 to 1.58 and 1 at 1.85 to 1.86 Å)"}, "lowest_mixture_of_other_formulas": [{"formula": "(NH4)2CO3·H2O", "space_group": "Pnma", "share_of_atoms": 0.46, "formation_energy_eV_per_atom": -0.855, "structure_is_from": "OQMD"}, {"formula": "(NH4)2SO4", "space_group": "Pna2_1", "share_of_atoms": 0.304, "formation_energy_eV_per_atom": -0.92, "structure_is_from": "the Materials Project"}, {"formula": "C", "share_of_atoms": 0.135}, {"formula": "(NH4)2S5", "space_group": "P2_1/c", "share_of_atoms": 0.101, "formation_energy_eV_per_atom": -0.3, "structure_is_from": "the Materials Project"}], "energy_above_that_mixture_meV_per_atom": 354}, "measured": ["Measured at an unlisted temperature: a = 5.729 Å, b = 10.567 Å, c = 11.677 Å, α = 105.52°, β = 101.80° and γ = 99.25° (Taraba and Zak, Inorganic Chemistry 45, 3695, 2006; COD 4343928). The relaxed volume is 3.1% smaller. In the measured cell, the relaxed fractional coordinates put every atom but H within 0.15 Å of its measured place, and every H within 0.23 Å. A measured place of H is often rough, above all where it was found with X-rays, which hardly see H and put it too near the atom that it is bonded to.", "Measured: volume 8.77 Å³/atom (diffraction)."], "structure": {"cell": {"a": 5.631, "b": 10.41, "c": 11.615, "alpha": 105.52, "beta": 101.76, "gamma": 97.95}, "sites": [["C", "2i", 0.0922, 0.3012, 0.0196], ["C", "2i", 0.1903, 0.2875, 0.3675], ["C", "2i", 0.2369, 0.6751, 0.1452], ["C", "2i", 0.3256, 0.838, 0.0343], ["C", "2i", 0.3174, 0.1794, 0.527], ["C", "2i", 0.3775, 0.6571, 0.5109], ["H", "2i", 0.0326, 0.3772, 0.086], ["H", "2i", 0.0342, 0.2039, 0.3164], ["H", "2i", 0.0945, 0.6252, 0.1786], ["H", "2i", 0.1366, 0.3591, 0.4401], ["H", "2i", 0.1441, 0.1055, 0.486], ["H", "2i", 0.1624, 0.2277, 0.0616], ["H", "2i", 0.2292, 0.3503, 0.9827], ["H", "2i", 0.2342, 0.698, 0.4632], ["H", "2i", 0.2548, 0.9142, 0.997], ["H", "2i", 0.2591, 0.3392, 0.3075], ["H", "2i", 0.2953, 0.6013, 0.0766], ["H", "2i", 0.293, 0.2663, 0.5969], ["H", "2i", 0.3191, 0.6192, 0.5817], ["H", "2i", 0.3616, 0.7576, 0.9621], ["H", "2i", 0.3971, 0.7324, 0.2199], ["H", "2i", 0.4274, 0.5778, 0.4433], ["H", "2i", 0.4627, 0.1332, 0.5661], ["H", "2i", 0.4935, 0.8826, 0.1081], ["O", "2i", 0.0562, 0.0128, 0.8735], ["O", "2i", 0.1125, 0.4872, 0.6849], ["O", "2i", 0.1319, 0.1794, 0.7609], ["O", "2i", 0.2879, 0.9157, 0.618], ["O", "2i", 0.3029, 0.5237, 0.8771], ["O", "2i", 0.4652, 0.1482, 0.2116], ["O", "2i", 0.5118, 0.5045, 0.738], ["N", "2i", 0.134, 0.7716, 0.0833], ["N", "2i", 0.2806, 0.9674, 0.3011], ["N", "2i", 0.3086, 0.5053, 0.7666], ["N", "2i", 0.3943, 0.2332, 0.4305], ["S", "2i", 0.0348, 0.9017, 0.196], ["S", "2i", 0.478, 0.0972, 0.315]], "relaxed_in": "r²SCAN+rVV10", "before_relaxation": {"source": "a measured one from the Crystallography Open Database", "space_group": "P-1", "cell": {"a": 5.729, "b": 10.567, "c": 11.677, "alpha": 105.52, "beta": 101.8, "gamma": 99.25}, "sites": [["C", "2i", 0.0989, 0.3014, 0.0174], ["C", "2i", 0.2018, 0.2825, 0.3665], ["C", "2i", 0.2373, 0.6805, 0.1441], ["C", "2i", 0.3148, 0.8403, 0.0301], ["C", "2i", 0.323, 0.1728, 0.523], ["C", "2i", 0.3705, 0.6614, 0.5109], ["H", "2i", 0.059, 0.3714, 0.0795], ["H", "2i", 0.0612, 0.208, 0.3178], ["H", "2i", 0.1155, 0.6367, 0.1777], ["H", "2i", 0.1513, 0.3464, 0.4293], ["H", "2i", 0.1669, 0.1062, 0.4849], ["H", "2i", 0.1669, 0.2389, 0.0559], ["H", "2i", 0.2197, 0.3434, 0.9822], ["H", "2i", 0.2422, 0.6966, 0.4685], ["H", "2i", 0.2499, 0.9069, 0.9963], ["H", "2i", 0.2624, 0.3288, 0.3123], ["H", "2i", 0.2825, 0.6117, 0.0832], ["H", "2i", 0.3028, 0.2465, 0.5891], ["H", "2i", 0.3141, 0.6278, 0.5733], ["H", "2i", 0.348, 0.7715, 0.9644], ["H", "2i", 0.3832, 0.7315, 0.2108], ["H", "2i", 0.407, 0.5877, 0.451], ["H", "2i", 0.4475, 0.1296, 0.557], ["H", "2i", 0.4668, 0.8854, 0.0947], ["O", "2i", 0.0473, 0.0151, 0.873], ["O", "2i", 0.1079, 0.4969, 0.6886], ["O", "2i", 0.1214, 0.1774, 0.7613], ["O", "2i", 0.2888, 0.9131, 0.6208], ["O", "2i", 0.3053, 0.5282, 0.8747], ["O", "2i", 0.4665, 0.1483, 0.2119], ["O", "2i", 0.4886, 0.495, 0.7313], ["N", "2i", 0.1307, 0.775, 0.0834], ["N", "2i", 0.287, 0.9673, 0.2984], ["N", "2i", 0.2981, 0.5065, 0.7642], ["N", "2i", 0.4021, 0.2278, 0.4281], ["S", "2i", 0.0417, 0.9014, 0.1949], ["S", "2i", 0.4809, 0.0979, 0.3139]]}}, "notes_on_the_results": {"notes": ["DFT reaches this structure both by itself and after a learned potential has taken the relaxation's first steps. No distortion of lower symmetry was looked for, except any that an order of spins or orbitals brings, so the crystal may be unstable against one.", "The strongest bonds, judged by their lengths, form separate C₆H₁₈O₄N₃S₂ and NO₃ groups, and the shortest contact between those is H–O at 2.17 Å. Between atoms other than H it is C–O at 2.94 Å.", "No moments survive from a start with parallel spins.", "The band gap is indirect, from Γ to a point near k = (0.3, 0.11, −0.59). The least direct gap lies at a point near k = (0.2, 0.07, −0.47). Here k is in the reciprocal axes of the conventional cell."]}, "run_times": {"relaxation_and_ground_state": ["The learned potential PET-MAD, first guess at the structure, which DFT may not use (74 atoms): 36 s on 4 vCPUs (Intel Xeon).", "r²SCAN+rVV10 single point, 2 runs (74 atoms, 16 k-points, spin-polarised): 11 to 21 s each on 16 vCPUs.", "r²SCAN+rVV10 relaxation, 4 runs (74 atoms): from 23 s (12 k-points, 9 steps) to 78 s (16 k-points, 9 steps) on 16 vCPUs, summing to 3.2 min.", "r²SCAN+rVV10 single point with band energies, 3 runs (74 atoms, 16 k-points): from 24 s (bands at 81 k-points) to 44 s (bands at 32 k-points) on 16 vCPUs, summing to 97 s.", "Together these used 88 vCPU-minutes."]}}